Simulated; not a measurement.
{"formula": "Gd2O2BrCl", "space_group": "P4mm", "property": "band gap", "method": {"name": "HSE06, without phonons or spin–orbit coupling", "program": "dft", "known_error": "In our tests on crystals other than halides to which it gave 4 to 6 eV, HSE06 missed 14 measured band gaps by 0.4 eV on average, nearly always too narrow, and 28 edges of absorption by as much, either way."}, "notes": ["HSE06 with spin–orbit coupling isn't set up here for magnets.", "The remaining notes are on the crystal's structure and ground state.", "r²SCAN+rVV10 can choose the wrong magnetic order, or give one to a crystal that really has none."], "caution": "The crystal's structure or ground state is in some doubt; see the notes after the results.", "structure": {"cell": {"a": 3.906, "c": 7.246}, "sites": [["Gd", "1a", 0, 0, 0], ["Gd", "1b", 0.5, 0.5, 0.3192], ["O", "2c", 0.5, 0, 0.1623], ["Br", "1a", 0, 0, 0.5351], ["Cl", "1b", 0.5, 0.5, 0.8181]], "relaxed_in": "r²SCAN+rVV10", "starting_structure": "a calculated one from the Open Quantum Materials Database"}, "values": {"band_gap_eV": 5.96, "gap_type": "direct", "valence_top_at": "Γ", "conduction_bottom_at": "Γ", "least_direct_gap_eV": 5.96, "band_gap_with_spin_orbit_eV": null}, "ground_state": {"method": "r²SCAN+rVV10", "program": "dft", "energy_above_hull_meV_per_atom": 9, "band_gap_eV": 4.31, "magnetic_order": "ferrimagnetic"}, "notes_on_the_results": {"notes": ["Both edges belong to the spin of the positive moments.", "The remaining notes are on the crystal's structure and ground state.", "The crystal's strongest bonds, judged by their lengths, formed layers before its relaxation, and now form a three-dimensional network.", "Its opposed Gd moments are equal, as in an antiferromagnet, and it counts as ferrimagnetic only because no symmetry relates their sites."]}, "run_times": {"this_property": ["HSE06 single point with band energies (6 atoms, 75 k-points, bands at 7 k-points, spin-polarised): 19 s on 16 vCPUs (Intel Xeon)."]}}